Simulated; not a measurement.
{"formula": "Ag3CuS2", "space_group": "I4_1/a", "property": "elastic stiffness", "method": {"name": "r²SCAN, from the stresses under strains of about 1% with the atoms relaxed, at 0 K", "program": "dft", "known_error": "In our tests of r²SCAN on semiconductors and insulators without moments, the bulk modulus was typically 6% from the measured one (167 crystals), and the shear modulus 4%, mostly too high (57)."}, "notes": ["The constants are the independent ones, in Voigt's notation, with x along a and y in the plane of a and b.", "The first three moduli are a polycrystal's, as Hill's means of Reuss's and Voigt's bounds, and they give the sound speeds and the Debye temperature. The hydrostatic bulk modulus is a single crystal's, in the limit of zero pressure. The minimum conductivity is Cahill's estimate of what vibrations alone would carry in the same solid fully disordered, at high temperature, and isn't the crystal's.", "An elastically stable crystal can still have unstable vibrations.", "The remaining notes are on the crystal's structure and ground state.", "r²SCAN puts Cu's and Ag's filled d levels too high, so such a compound's gap is typically 0.6 to 1.1 eV too narrow, and can close."], "caution": "The crystal's structure or ground state is in some doubt; see the notes after the results.", "values": {"bulk_modulus_GPa": 43.1, "shear_modulus_GPa": 10.1, "young_modulus_GPa": 28.1, "poisson_ratio": 0.39, "elastically_stable": true, "elastic_constants_GPa": {"C11": 50.0, "C12": 27.8, "C13": 47.6, "C33": 96.6, "C44": 8.3, "C66": 11.6, "C16": -0.8}, "density_g_per_cm3": 6.5, "hydrostatic_bulk_modulus_GPa": 37.1, "bulk_modulus_bounds_GPa": [37.1, 49.2], "shear_modulus_bounds_GPa": [9.7, 10.5], "universal_anisotropy_index": 0.78, "bulk_over_shear_modulus": 4.27, "young_moduli_along_x_y_z_GPa": [25.8, 25.8, 38.4], "linear_compressibilities_along_x_y_z_per_TPa": [16.4, 16.4, -5.83], "longitudinal_sound_speed_km_per_s": 2.95, "transverse_sound_speed_km_per_s": 1.25, "mean_sound_speed_km_per_s": 1.41, "debye_temperature_K": 157, "minimum_lattice_thermal_conductivity_W_per_m_K": 0.42}, "measured": ["Measured on Ag3CuS2 (jalpaite, I41/amd): density 6.93 g/cm³.", "Measured on Ag3CuS2 (jalpaite, I41/amd): density 6.76 g/cm³.", "Measured on Ag3CuS2 (jalpaite, I41/amd): density 6.82 g/cm³ (measured density)."], "structure": {"origin_choice": 2, "cell": {"a": 9.183, "c": 10.935}, "sites": [["Ag", "8c", 0, 0, 0], ["Ag", "16f", 0.1421, 0.0044, 0.5757], ["Cu", "8e", 0, 0.25, 0.4723], ["S", "16f", 0.0145, 0.4847, 0.7776]], "relaxed_in": "r²SCAN", "starting_structure": "a calculated one from the Materials Project"}, "ground_state": {"method": "r²SCAN", "program": "dft", "energy_above_hull_meV_per_atom": 13, "magnetic_order": "none"}, "notes_on_the_results": {"notes": ["The remaining notes are on the crystal's structure and ground state.", "The crystal's relaxation moved far from the starting structure."]}, "run_times": {"this_property": ["r²SCAN relaxation in a fixed cell for the elastic constants, 4 runs (24 atoms, 4×4×4 k-mesh): from 37 s to 54 s (both of those: 4 steps) on 16 vCPUs (AMD EPYC), summing to 3.0 min.", "r²SCAN relaxation in a fixed cell for the elastic constants (24 atoms, 4×4×4 k-mesh, 4 steps): 96 s on 4 vCPUs (Intel Xeon Platinum 8488C).", "Together these used 54 vCPU-minutes."]}}